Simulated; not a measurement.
{"material": "amorphous Hf₀.₈Ge₀.₂O₂ on Si₃Ge", "family": "amorphous insulators on silicon, germanium and other cubic channels", "design": {"channel": "Si3Ge", "host": "Hf", "guest": "Ge", "share": 0.2, "nitrogen": 0}, "what": "one cell of amorphous Hf₀.₈Ge₀.₂O₂", "formula": "Hf28Ge7O70", "method": "Quenched from the melt with the learned potential PET-MAD, which also gave the vibrations, and relaxed with its cell in r²SCAN (our DFT code). The gap with vibrations is from one snapshot, so its difference from the gap at rest is noisy. A gap is at Γ. It passes over one filled level for every 20 anions, and up to as many empty ones that are spread over fewer than ten atoms. The optical permittivity is from r²SCAN in VASP.", "check_against_measurements": {"summary": "This method failed its check, against internal photoemission from one group on 12 channels and photoemission from seven groups on silicon. Between channels, a change in the insulator's conduction edge over the channel's valence edge was 0.68 eV off (root mean square), where 0.5 was allowed and predicting no change gives 0.70. A change of insulator was 0.69 eV off for electrons, against 0.64, and 0.87 for holes, against 0.92. Without silica, both were about twice as far off as predicting no change. Against internal photoemission, the conduction edges of insulators other than silica lay 0.5 eV too low on silicon, on average, and 0.5 eV too high on germanium. Barriers for holes were 0.7 eV too high on average, and Al₂O₃'s and HfO₂'s on silicon 0.9 to 2.3 eV too high. Nine of the alloy channels weren't compared, SiGe among them. The channel's gap, which the barrier for electrons subtracts, is unchecked, as are the density, the permittivity and the bonds.", "properties": {}}, "caveats": ["By our own rule, a cell is partly crystallised if its cations' strongest Bragg peak is over half a perfect crystal's. Glassy ones have 0.15 to 0.4 of it, and some lie between.", "The hybrid's gaps of these glasses can miss those of real films by about 2 eV either way. Silica's is 9.9 eV against a measured 8.9 (Afanas'ev and Stesmans, 2000)."], "quench_ps": 14.1, "partly_crystallised": false, "density_g_cm3": 8.029, "optical_permittivity_zz": 3.924, "gap_ev": {"r2scan": 4.379, "hse06": 5.479, "dielectric_dependent_pbe0": 6.28, "dielectric_dependent_pbe0_with_vibrations": 6.277}, "cations": {"Ge": {"anions_around": 4.571, "median_bond_angstrom": 1.79}, "Hf": {"anions_around": 6.5, "median_bond_angstrom": 2.119}}, "largest_force_left_ev_angstrom": 0.015, "structure_from_learned_potential": {"lattice_angstrom": [[11.254, 0.0, 0.0], [0.0, 11.254, 0.0], [0.0, 0.0, 11.254]], "sites_fractional": [["O", 0.1105, 0.5117, 0.2017], ["Ge", 0.865, 0.777, 0.2864], ["Hf", 0.3413, 0.7833, 0.2792], ["O", 0.49, 0.6904, 0.951], ["Hf", 0.3163, 0.7223, 0.979], ["Hf", 0.1386, 0.1913, 0.8333], ["O", 0.8959, 0.442, 0.7427], ["O", 0.6012, 0.9063, 0.8159], ["O", 0.2783, 0.6499, 0.1527], ["O", 0.2678, 0.6734, 0.3989], ["O", 0.703, 0.7948, 0.2304], ["O", 0.9644, 0.2263, 0.8928], ["O", 0.5136, 0.1159, 0.8335], ["Hf", 0.9377, 0.1264, 0.0478], ["O", 0.1538, 0.8592, 0.7447], ["Hf", 0.4987, 0.9875, 0.9476], ["Ge", 0.3395, 0.0537, 0.4268], ["Hf", 0.856, 0.1114, 0.6513], ["Ge", 0.2891, 0.9354, 0.7542], ["Hf", 0.5326, 0.5447, 0.5992], ["O", 0.3362, 0.4509, 0.317], ["O", 0.042, 0.1089, 0.6883], ["O", 0.7488, 0.8078, 0.6837], ["O", 0.6707, 0.0625, 0.6077], ["O", 0.4389, 0.3649, 0.8452], ["Hf", 0.8276, 0.6728, 0.5913], ["Hf", 0.5244, 0.5106, 0.9343], ["O", 0.4108, 0.9093, 0.6597], ["O", 0.0096, 0.7347, 0.3212], ["Hf", 0.6233, 0.1004, 0.4325], ["O", 0.7788, 0.7187, 0.4169], ["O", 0.9042, 0.7029, 0.1342], ["O", 0.1149, 0.0856, 0.9883], ["O", 0.1583, 0.2962, 0.6405], ["O", 0.8923, 0.7369, 0.8864], ["Hf", 0.0966, 0.3561, 0.3005], ["O", 0.5787, 0.0314, 0.2711], ["Hf", 0.7737, 0.8776, 0.8639], ["Hf", 0.7742, 0.3884, 0.6152], ["O", 0.8129, 0.1211, 0.1983], ["O", 0.8868, 0.5031, 0.5211], ["O", 0.9332, 0.3118, 0.2837], ["O", 0.1247, 0.5301, 0.726], ["Hf", 0.5868, 0.8938, 0.6388], ["Hf", 0.2034, 0.0406, 0.1396], ["O", 0.5543, 0.5003, 0.4305], ["O", 0.6445, 0.8729, 0.0227], ["O", 0.5888, 0.2623, 0.2872], ["O", 0.1195, 0.7143, 0.9883], ["Hf", 0.2929, 0.4809, 0.7873], ["O", 0.7588, 0.2526, 0.7487], ["O", 0.3716, 0.9078, 0.3951], ["O", 0.2028, 0.3469, 0.8684], ["O", 0.2257, 0.0533, 0.531], ["O", 0.1946, 0.8676, 0.1891], ["Hf", 0.8433, 0.3608, 0.8966], ["O", 0.9165, 0.0298, 0.5057], ["Hf", 0.0313, 0.4327, 0.6126], ["Hf", 0.5339, 0.4388, 0.271], ["O", 0.4754, 0.5612, 0.7674], ["O", 0.8608, 0.9338, 0.2837], ["O", 0.9187, 0.2799, 0.583], ["Hf", 0.573, 0.7191, 0.1118], ["O", 0.3452, 0.8891, 0.8991], ["O", 0.5898, 0.3599, 0.6271], ["O", 0.041, 0.0931, 0.2013], ["O", 0.9819, 0.696, 0.6546], ["O", 0.8258, 0.2795, 0.0591], ["O", 0.0825, 0.2006, 0.4152], ["O", 0.1348, 0.4576, 0.4533], ["Ge", 0.8495, 0.6361, 0.0004], ["Hf", 0.5728, 0.2698, 0.7858], ["Hf", 0.0947, 0.6877, 0.169], ["O", 0.7075, 0.5564, 0.6549], ["O", 0.5665, 0.7219, 0.5432], ["O", 0.3639, 0.0736, 0.058], ["O", 0.7716, 0.1993, 0.4066], ["O", 0.3313, 0.5206, 0.9692], ["O", 0.6316, 0.9137, 0.4528], ["O", 0.5133, 0.7109, 0.3003], ["O", 0.1911, 0.3028, 0.1648], ["O", 0.2663, 0.6649, 0.8153], ["O", 0.4578, 0.1393, 0.4762], ["Hf", 0.7672, 0.3009, 0.2295], ["Ge", 0.6228, 0.7676, 0.3973], ["Ge", 0.2777, 0.5279, 0.4443], ["Hf", 0.9263, 0.1055, 0.351], ["O", 0.5968, 0.097, 0.0623], ["O", 0.2675, 0.0862, 0.7773], ["O", 0.3454, 0.5069, 0.5837], ["O", 0.8499, 0.0079, 0.7895], ["O", 0.7029, 0.4608, 0.2257], ["O", 0.4267, 0.8276, 0.1183], ["Hf", 0.7145, 0.9752, 0.1582], ["Ge", 0.1205, 0.1636, 0.564], ["O", 0.8448, 0.9798, 0.0187], ["O", 0.5006, 0.5465, 0.1262], ["Hf", 0.4712, 0.1593, 0.1766], ["O", 0.3129, 0.1096, 0.2791], ["Hf", 0.2892, 0.4506, 0.1327], ["Hf", 0.0884, 0.7061, 0.7975], ["O", 0.6598, 0.3897, 0.9019], ["O", 0.43, 0.3311, 0.1377], ["O", 0.9162, 0.5012, 0.9797], ["O", 0.6951, 0.6243, 0.003]]}, "structure_after_r2scan": {"lattice_angstrom": [[11.575, 0.079, 0.156], [0.079, 10.672, -0.285], [0.156, -0.285, 11.105]], "sites_fractional": [["O", 0.1033, 0.5017, 0.1852], ["Ge", 0.8686, 0.7798, 0.2929], ["Hf", 0.3455, 0.7825, 0.2846], ["O", 0.4935, 0.6984, 0.9453], ["Hf", 0.3219, 0.7138, 0.9804], ["Hf", 0.1422, 0.1897, 0.8477], ["O", 0.8608, 0.4613, 0.7273], ["O", 0.5925, 0.9136, 0.8201], ["O", 0.2866, 0.6288, 0.1472], ["O", 0.2734, 0.6661, 0.3965], ["O", 0.7023, 0.7955, 0.2352], ["O", 0.9525, 0.2135, 0.8712], ["O", 0.5037, 0.142, 0.8687], ["Hf", 0.9305, 0.1267, 0.0513], ["O", 0.1536, 0.8631, 0.7503], ["Hf", 0.4908, 0.9967, 0.966], ["Ge", 0.3419, 0.0689, 0.431], ["Hf", 0.9, 0.1019, 0.6841], ["Ge", 0.2887, 0.9292, 0.7668], ["Hf", 0.5226, 0.5013, 0.5918], ["O", 0.2765, 0.4154, 0.3087], ["O", 0.0734, 0.0967, 0.69], ["O", 0.7334, 0.7691, 0.696], ["O", 0.5869, 0.072, 0.6341], ["O", 0.4541, 0.3829, 0.7576], ["Hf", 0.8264, 0.6493, 0.5853], ["Hf", 0.5297, 0.5148, 0.8928], ["O", 0.3995, 0.8842, 0.6654], ["O", 0.0105, 0.7432, 0.3295], ["Hf", 0.6165, 0.1218, 0.4634], ["O", 0.7848, 0.7197, 0.42], ["O", 0.9163, 0.7075, 0.1392], ["O", 0.1043, 0.0844, 0.9888], ["O", 0.1693, 0.3161, 0.6782], ["O", 0.9196, 0.7496, 0.8851], ["Hf", 0.1029, 0.3631, 0.3112], ["O", 0.5898, 0.0453, 0.2952], ["Hf", 0.7522, 0.8557, 0.8698], ["Hf", 0.7879, 0.3583, 0.5722], ["O", 0.8105, 0.1387, 0.2071], ["O", 0.9016, 0.4854, 0.4999], ["O", 0.9359, 0.3144, 0.2913], ["O", 0.1042, 0.5187, 0.7822], ["Hf", 0.5682, 0.8669, 0.6451], ["Hf", 0.1977, 0.0602, 0.1464], ["O", 0.459, 0.489, 0.4168], ["O", 0.6354, 0.8867, 0.0297], ["O", 0.6028, 0.293, 0.2647], ["O", 0.1275, 0.7154, 0.9963], ["Hf", 0.2757, 0.4644, 0.7821], ["O", 0.7655, 0.232, 0.7185], ["O", 0.3853, 0.9145, 0.4053], ["O", 0.2129, 0.3443, 0.9243], ["O", 0.2521, 0.0958, 0.5533], ["O", 0.2044, 0.8663, 0.2031], ["Hf", 0.8314, 0.36, 0.8776], ["O", 0.902, 0.0392, 0.516], ["Hf", 0.029, 0.4617, 0.6266], ["Hf", 0.5372, 0.4683, 0.2506], ["O", 0.5401, 0.6029, 0.7415], ["O", 0.8514, 0.9432, 0.2925], ["O", 0.9634, 0.2792, 0.5999], ["Hf", 0.5799, 0.7225, 0.1025], ["O", 0.3388, 0.8903, 0.9127], ["O", 0.6027, 0.314, 0.5754], ["O", 0.026, 0.0763, 0.2017], ["O", 0.9885, 0.6605, 0.6507], ["O", 0.8218, 0.2922, 0.053], ["O", 0.0889, 0.1947, 0.4168], ["O", 0.1376, 0.4616, 0.476], ["Ge", 0.8706, 0.6492, 0.9963], ["Hf", 0.5787, 0.2371, 0.7505], ["Hf", 0.1048, 0.6912, 0.1775], ["O", 0.6985, 0.5212, 0.57], ["O", 0.5604, 0.7033, 0.5245], ["O", 0.3621, 0.0876, 0.0761], ["O", 0.7698, 0.2226, 0.4279], ["O", 0.3575, 0.5075, 0.9508], ["O", 0.6324, 0.9152, 0.471], ["O", 0.52, 0.6905, 0.2872], ["O", 0.1758, 0.2653, 0.1611], ["O", 0.269, 0.6566, 0.8121], ["O", 0.4546, 0.1786, 0.4308], ["Hf", 0.7764, 0.3318, 0.2284], ["Ge", 0.6279, 0.7632, 0.3923], ["Ge", 0.2935, 0.5133, 0.4434], ["Hf", 0.9233, 0.1157, 0.3571], ["O", 0.5858, 0.1055, 0.0861], ["O", 0.2777, 0.0907, 0.7985], ["O", 0.3312, 0.5039, 0.6009], ["O", 0.8417, 0.9749, 0.7812], ["O", 0.7069, 0.5008, 0.2632], ["O", 0.4296, 0.8278, 0.1256], ["Hf", 0.7099, 0.9882, 0.1696], ["Ge", 0.1249, 0.1913, 0.5724], ["O", 0.8346, 0.9821, 0.019], ["O", 0.5592, 0.5339, 0.083], ["Hf", 0.4678, 0.1724, 0.2097], ["O", 0.2995, 0.1121, 0.2891], ["Hf", 0.2669, 0.419, 0.1016], ["Hf", 0.0856, 0.7098, 0.8083], ["O", 0.6558, 0.3757, 0.8728], ["O", 0.4226, 0.3458, 0.1466], ["O", 0.9113, 0.4966, 0.9714], ["O", 0.7239, 0.6765, 0.9729]]}, "run_times": ["r²SCAN and HSE06 on the channel's crystal in our DFT code (8 atoms): 120 s on 16 vCPUs (Intel Xeon).", "melt, quench and vibrations of the glass with PET-MAD, 6 runs (105 atoms): 1,122 to 1,193 s each on 4 vCPUs (Intel Xeon).", "r²SCAN relaxation of the glass in our DFT code, 6 runs (105 atoms): 299 to 1,637 s each on 16 vCPUs (Intel Xeon).", "levels of the glass in our DFT code, once with HSE06 and twice with dielectric-dependent PBE0, 6 runs (105 atoms): 559 to 3,301 s each on 16 vCPUs (Intel Xeon).", "melt and quench of the insulator on the channel with PET-MAD, 10 runs (224 atoms): 537 to 1,112 s each on 16 vCPUs (AMD EPYC, Intel Xeon).", "r²SCAN relaxation of the stack in our DFT code, 10 runs (224 atoms): 245 to 516 s each on 16 vCPUs (AMD EPYC, Intel Xeon)."]}